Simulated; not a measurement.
{"subject": "GaN with Se on 2.78% of the N sites (1.2×10²¹ cm⁻³)", "series": ["Dopants on 2.78% of the N sites of GaN (1.2×10²¹ cm⁻³)", "Se on N in GaN"], "host": {"name": "GaN", "space_group": "P6_3mc", "conventional_vectors_ang": {"a": [1.592, 2.757, 0.0], "b": [1.592, -2.757, 0.0], "c": [0.0, 0.0, -5.184]}, "about": "Its lattice was relaxed beforehand in our DFT code, with r²SCAN.", "conduction_edge_at": "Γ", "valence_edge_at": "Γ"}, "cell": {"about": "One neutral dopant in a periodic cell with the undoped lattice, so the dopants form an ordered array, all of them substitutional, with no pairs, clusters or compensating defects. It doesn't show whether so much can be dissolved, or how much of it would be active in a real sample. In particular, one neutral dopant can't form a negative DX centre by taking another's electron.", "formula": "Ga36N35Se", "nearest_dopants_apart_ang": 9.6, "vectors_ang": [[4.776, -8.272, 0.0], [-4.776, -8.272, 0.0], [0.0, 0.0, -10.369]]}, "structure": {"method": "r²SCAN in VASP 6.6.1 (our patched build), on a k-mesh of 3×3×3, through Γ, with our own optimiser. PBEsol first relaxed 6 starts with no symmetry in a cell of 72 atoms: the dopant on its site, with its neighbours moved out or in, with a bond broken in either of two ways, and shaken. r²SCAN then relaxed the lowest few there, each with the symmetry that it nearly had, and the best once more with no symmetry and a bond stretched. A form with less symmetry is taken only if it's lower by about 0.03 eV. In r²SCAN, a dopant whose valence differs from the replaced atom's began with a moment, and unless one is given lost it, or was lower without it. A hybrid's own relaxation, which wasn't run, might trap a carrier that this leaves free.", "site": "N site, beside 4 Ga", "point_group": "3m", "keeps_the_site's_symmetry": true, "dopant's_move_ang": 0.05, "bonds_ang": ["Ga 2.302", "Ga 2.302", "Ga 2.302", "Ga 2.330"], "the_replaced_atom's_bonds_ang": ["Ga 1.946", "Ga 1.946", "Ga 1.946", "Ga 1.954"], "atoms_near_the_dopant_ang": ["Se 0.000 0.000 0.000", "Ga 0.000 2.152 0.818", "Ga -1.864 -1.076 0.818", "Ga 1.864 -1.076 0.818", "Ga 0.000 0.000 -2.330", "N -1.607 -2.795 0.036", "N 1.618 2.789 0.036", "N 1.607 -2.795 0.036", "N 3.224 0.006 0.036", "N -1.617 2.789 0.036", "N -3.224 0.006 0.036", "N 0.000 1.886 -2.624", "N -1.633 -0.943 -2.624", "N 1.633 -0.943 -2.624", "Ga 0.000 0.000 3.267", "N 0.000 1.875 2.709", "N -1.624 -0.938 2.709", "N 1.624 -0.938 2.709", "Ga -1.596 -2.758 -1.921", "Ga 1.590 2.761 -1.921", "Ga 1.596 -2.758 -1.921", "Ga 3.186 -0.003 -1.921", "Ga -1.590 2.761 -1.921", "Ga -3.186 -0.003 -1.921", "Ga 0.000 -3.683 0.690", "Ga 3.189 1.841 0.690", "Ga -3.189 1.841 0.690"]}, "lattice_strain": {"method": "r²SCAN in VASP 6.6.1 (our patched build): the doped cell's stress, less the undoped cell's and corrected for the plane waves' cutoff and the forces left on its atoms, over the host's stiffness. This is the strain that would free the cell, to first order, averaged over the dopant's orientations. It includes the free carriers' own effect. The bands below are at the undoped lattice, and the gap's further change is the undoped host's under this strain, in r²SCAN.", "known_error": "Against measured lattices, for 17 dopants in Si, Ge, diamond, GaAs, GaSb and two oxides, the median error in the strain over the dopants' density was 0.25 Å³, or 9%, with every sign right, which passed our check. In those oxides, Nb's in SrTiO₃ was 1% too large, and Sn's in In₂O₃ 37% too small. It has no layered host.", "mean_linear_strain_percent": 0.863, "by_axis_percent": {"across c": 0.807, "along c": 0.975}, "linear_strain_over_the_dopants'_density_ang3": 7.07, "gap's_further_change_eV": -0.185}, "bands": {"method": "Each method is a self-consistent run in VASP 6.6.1 (our patched build) on the structure above, with a Gaussian smearing of 0.08 eV and no spin–orbit coupling. Our own script unfolds its orbitals by projecting them on the host's Bloch states. A doped cell's band edge is where most of the weight of the host's edge state has gone, so the dopant's own states may lie in the gap beyond it. Where the dopant splits degenerate states, an edge or valley is the mean of those that fold onto one k-point of the cell. Changes are from the same cell with no dopant, and an edge's own shift is against the mean potential at the cores of the host's atoms beyond the dopant's neighbours. A share on an atom is that of the weight within all the atoms' spheres. Carriers count as free where over half of their orbital (or 35%, if that gives a whole number of them) lies on the host's few states nearest the edge, or nearly all on its nearest dozen, and the edge itself holds some. Two filled orbitals that share one such state evenly count as one. The plane waves reach 430 eV, with the PAW files Ga_d_GW, N_GW and Se_GW. The undoped host's Fermi surface for that many carriers comes from fine k-meshes of its primitive cell, in the same method, at 0 K, and gives the rigid bands' values. The unfolded band's shift and slope at one pair of k-points then give the values with the dopant, and those with the same carriers in a uniform background in its place. Those points lie away from the array's Bragg planes, on HSE06's surface for the nearest of 0.5, 1, 2 or 3 carriers in the cell. An ordered array also slows an orbital just by mixing in the host's states that it folds nearby, as a random alloy wouldn't. So the slope is divided by that which the same mixture of up to 14 of the nearest would have in the rigid bands. The Fermi level and the edges keep the array's repulsion between those states, except among nearly level ones, whose mean is taken. The optical mass is ne²/ε₀ωp², with ωp unscreened, so a measured plasma edge lies lower by about √ε∞. It has no enhancement by phonons. None of these functionals has the carriers' dynamical screening, which narrows a real doped crystal's gap, and only the hybrid has part of their exchange. The absorption edge is the lowest vertical transition that the carriers don't block, whether or not it's allowed, with no excitons or band tails. The band that holds no carriers is taken to shift as its edge does. The array folds host states near the conduction edge onto each other, and the dopant's self-consistent potential mixes them. The scattering potential is the root-mean-square matrix element between those that first become nearly level, about 1.21 eV from the edge and 0.61 Å⁻¹ apart, times the cell's volume. Where a second band is nearly level at the same wavevector, the mean includes the element with it too, which may be zero by symmetry. In the Born approximation the rate of scattering between them goes as its square. It isn't a mobility, and says nothing of scattering between other states. It's left out where the dopant mixes them strongly with further levels.", "known_error": "The masses missed our check against measured plasma energies: for 10 pairs of host and dopant, HSE06's median error was 32%, and the meta-GGAs' 19 to 34%. In HSE06, Mo in In₂O₃ got no mass, and counts as a miss. P in Ge was within 1%, Sn in In₂O₃ about 10% too light, C in GaAs 45% too heavy, and Nb in SrTiO₃ 65% too light. Two labs' masses for Al in ZnO themselves differ by a factor of 1.8. The rise of the absorption edge, or of the Fermi level over the valence edge, missed our check: for 10 donors in oxides and GaN, HSE06's was always above the measured one, by a median of 0.24 eV, or 82%, and the meta-GGAs' by 0.23 to 0.29 eV. It had the right order in 39 of the 41 pairs of one lab's samples that differ by over 0.05 eV. The gap's narrowing by carriers missed our check: for Si in β-Ga₂O₃ and Zn in GaAs, HSE06 gave only about 12% of that inferred from measurements, and the meta-GGAs about 5%. In our tests on F in ZnO and Al in Si, a cutoff of 620 eV with finer grids moved the meta-GGAs' change of gap, Fermi level and mass by at most 1%. For Al in 54 atoms of Si, a finer k-mesh moved HSE06's by 3%, 1% and under 1%. The array's shape matters. For 147 dopants in two shapes of cell, scaled to one concentration, r²SCAN's change of gap differed by a median of 0.012 eV (28% of it), and for one in ten by over 0.04 eV, or more than its own size. Between two shapes of cell, for 120 donors and acceptors in r²SCAN, the dopant's effect on the Fermi level differed by a median of 0.006 eV (2% of its depth), and for one in ten by over 0.04 eV (9%). Its effect on the mass differed by under 4% of the mass for nine in ten.", "HSE06, a screened hybrid": {"k_mesh": "2×2×2, shifted off Γ", "spin": "It was run without spin.", "outcome": "Each dopant gives 1 free electron to the host's conduction band, or 1.2×10²¹ cm⁻³.", "undoped_gap_eV": 3.199, "gap_change_eV": -0.14, "conduction_edge": {"shift_eV": -0.137, "weight_kept_percent": 96, "on_the_dopant_percent": 0.8}, "valence_edge": {"shift_eV": 0.003, "weight_kept_percent": 95, "on_the_dopant_percent": 5.1}, "free_electrons": {"with_the_dopant": {"fermi_level_above_the_conduction_edge_eV": 1.336, "fermi_level_above_the_valence_edge_eV": 4.394, "absorption_edge's_rise_eV": 1.391, "optical_mass_in_electron_masses": 0.442, "unscreened_plasma_energy_eV": 1.95}, "undoped_in_a_uniform_background": {"gap_change_eV": -0.132, "fermi_level_above_the_conduction_edge_eV": 1.37, "absorption_edge's_rise_eV": 1.433, "optical_mass_in_electron_masses": 0.436, "unscreened_plasma_energy_eV": 1.97}, "undoped_with_rigid_bands": {"fermi_level_above_the_conduction_edge_eV": 1.329, "absorption_edge's_rise_eV": 1.524, "optical_mass_in_electron_masses": 0.446, "optical_mass_by_axis": {"across c": 0.464, "along c": 0.412}, "unscreened_plasma_energy_eV": 1.94, "states_at_the_fermi_level_per_eV_cm3": 2e+21}}, "band_at_the_fermi_surface": {"slope_over_the_undoped_band's": 1.01, "with_only_the_seven_nearest_put_down_to_the_array": 1.0, "with_the_array's_own_slowing": 0.97, "weight_kept_percent": 93, "on_the_dopant_percent": 0.7, "mostly_in_its_shell": "p", "on_the_replaced_atom_when_undoped_percent": 1.8}, "scattering_potential_for_electrons_eV_ang3": 66.0}, "r²SCAN, a meta-GGA": {"k_mesh": "4×4×4, shifted off Γ", "spin": "It was run without spin.", "outcome": "Each dopant gives 1 free electron to the host's conduction band, or 1.2×10²¹ cm⁻³.", "undoped_gap_eV": 2.327, "gap_change_eV": -0.022, "conduction_edge": {"shift_eV": -0.027, "weight_kept_percent": 96, "on_the_dopant_percent": 0.8}, "valence_edge": {"shift_eV": -0.005, "weight_kept_percent": 96, "on_the_dopant_percent": 4.1}, "free_electrons": {"with_the_dopant": {"fermi_level_above_the_conduction_edge_eV": 1.313, "fermi_level_above_the_valence_edge_eV": 3.617, "absorption_edge's_rise_eV": 1.476, "optical_mass_in_electron_masses": 0.469, "unscreened_plasma_energy_eV": 1.89}, "undoped_in_a_uniform_background": {"gap_change_eV": -0.023, "fermi_level_above_the_conduction_edge_eV": 1.343, "absorption_edge's_rise_eV": 1.506, "optical_mass_in_electron_masses": 0.462, "unscreened_plasma_energy_eV": 1.91}, "undoped_with_rigid_bands": {"fermi_level_above_the_conduction_edge_eV": 1.338, "absorption_edge's_rise_eV": 1.524, "optical_mass_in_electron_masses": 0.462, "optical_mass_by_axis": {"across c": 0.482, "along c": 0.428}, "unscreened_plasma_energy_eV": 1.91, "states_at_the_fermi_level_per_eV_cm3": 2e+21}, "rigid_bands'_change_with_spin_orbit_coupling": {"fermi_level's_depth_eV": 0.0, "optical_mass_percent": 0}}, "band_at_the_fermi_surface": {"slope_over_the_undoped_band's": 0.99, "with_only_the_seven_nearest_put_down_to_the_array": 0.98, "with_the_array's_own_slowing": 0.96, "weight_kept_percent": 93, "on_the_dopant_percent": 0.7, "mostly_in_its_shell": "p", "on_the_replaced_atom_when_undoped_percent": 1.8}, "scattering_potential_for_electrons_eV_ang3": 52.0}, "TASK, a meta-GGA made for band gaps": {"k_mesh": "4×4×4, shifted off Γ", "spin": "It was run without spin.", "outcome": "Each dopant gives 1 free electron to the host's conduction band, or 1.2×10²¹ cm⁻³.", "undoped_gap_eV": 2.987, "gap_change_eV": -0.053, "conduction_edge": {"shift_eV": -0.062, "weight_kept_percent": 96, "on_the_dopant_percent": 0.7}, "valence_edge": {"shift_eV": -0.01, "weight_kept_percent": 96, "on_the_dopant_percent": 3.8}, "free_electrons": {"with_the_dopant": {"fermi_level_above_the_conduction_edge_eV": 1.299, "fermi_level_above_the_valence_edge_eV": 4.233, "absorption_edge's_rise_eV": 1.436, "optical_mass_in_electron_masses": 0.451, "unscreened_plasma_energy_eV": 1.93}, "undoped_in_a_uniform_background": {"gap_change_eV": -0.045, "fermi_level_above_the_conduction_edge_eV": 1.334, "absorption_edge's_rise_eV": 1.478, "optical_mass_in_electron_masses": 0.443, "unscreened_plasma_energy_eV": 1.95}, "undoped_with_rigid_bands": {"fermi_level_above_the_conduction_edge_eV": 1.325, "absorption_edge's_rise_eV": 1.514, "optical_mass_in_electron_masses": 0.444, "optical_mass_by_axis": {"across c": 0.465, "along c": 0.409}, "unscreened_plasma_energy_eV": 1.95, "states_at_the_fermi_level_per_eV_cm3": 2e+21}}, "band_at_the_fermi_surface": {"slope_over_the_undoped_band's": 0.99, "with_only_the_seven_nearest_put_down_to_the_array": 0.98, "with_the_array's_own_slowing": 0.95, "weight_kept_percent": 92, "on_the_dopant_percent": 0.6, "mostly_in_its_shell": "p", "on_the_replaced_atom_when_undoped_percent": 1.8}, "scattering_potential_for_electrons_eV_ang3": 68.0}, "LAK, a meta-GGA made for gaps and bonding": {"k_mesh": "4×4×4, shifted off Γ", "spin": "It was run without spin.", "outcome": "Each dopant gives 1 free electron to the host's conduction band, or 1.2×10²¹ cm⁻³.", "undoped_gap_eV": 2.704, "gap_change_eV": -0.02, "conduction_edge": {"shift_eV": -0.03, "weight_kept_percent": 96, "on_the_dopant_percent": 0.7}, "valence_edge": {"shift_eV": -0.01, "weight_kept_percent": 97, "on_the_dopant_percent": 3.6}, "free_electrons": {"with_the_dopant": {"fermi_level_above_the_conduction_edge_eV": 1.272, "fermi_level_above_the_valence_edge_eV": 3.956, "absorption_edge's_rise_eV": 1.436, "optical_mass_in_electron_masses": 0.467, "unscreened_plasma_energy_eV": 1.9}, "undoped_in_a_uniform_background": {"gap_change_eV": -0.022, "fermi_level_above_the_conduction_edge_eV": 1.304, "absorption_edge's_rise_eV": 1.466, "optical_mass_in_electron_masses": 0.459, "unscreened_plasma_energy_eV": 1.91}, "undoped_with_rigid_bands": {"fermi_level_above_the_conduction_edge_eV": 1.299, "absorption_edge's_rise_eV": 1.483, "optical_mass_in_electron_masses": 0.46, "optical_mass_by_axis": {"across c": 0.478, "along c": 0.427}, "unscreened_plasma_energy_eV": 1.91, "states_at_the_fermi_level_per_eV_cm3": 2e+21}}, "band_at_the_fermi_surface": {"slope_over_the_undoped_band's": 0.99, "with_only_the_seven_nearest_put_down_to_the_array": 0.98, "with_the_array's_own_slowing": 0.96, "weight_kept_percent": 93, "on_the_dopant_percent": 0.7, "mostly_in_its_shell": "p", "on_the_replaced_atom_when_undoped_percent": 1.7}, "scattering_potential_for_electrons_eV_ang3": 57.0}, "agreement": "The methods agree on the number of free carriers. At the undoped lattice the gap narrows in HSE06, r²SCAN, TASK and LAK. Against the rigid bands', the optical mass changes by no more than 8% in HSE06, r²SCAN, TASK and LAK."}, "run_times": ["PBEsol relaxation of a doped cell in VASP, 6 runs (72 atoms): 153 to 359 s each on 8 vCPUs (AMD EPYC, Intel Xeon).", "r²SCAN relaxation of a doped cell in VASP, 3 runs (72 atoms): 1,170 to 3,067 s each on 32 vCPUs (AMD EPYC).", "r²SCAN bands of the doped cell in VASP (72 atoms): 1,061 s on 32 vCPUs (AMD EPYC).", "r²SCAN stress of the doped cell in VASP (72 atoms): 1,568 s on 16 vCPUs (AMD EPYC).", "r²SCAN stress of the undoped cell in VASP (72 atoms): 1,256 s on 16 vCPUs (AMD EPYC).", "r²SCAN bands of the undoped cell in VASP (72 atoms): 495 s on 32 vCPUs (AMD EPYC).", "r²SCAN bands of the undoped cell with carriers in a uniform background in VASP (72 atoms): 407 s on 32 vCPUs (Intel Xeon).", "TASK bands of the doped cell in VASP (72 atoms): 1,117 s on 32 vCPUs (AMD EPYC).", "TASK bands of the undoped cell in VASP (72 atoms): 586 s on 32 vCPUs (AMD EPYC).", "TASK bands of the undoped cell with carriers in a uniform background in VASP (72 atoms): 697 s on 32 vCPUs (AMD EPYC).", "LAK bands of the doped cell in VASP (72 atoms): 725 s on 32 vCPUs (AMD EPYC).", "LAK bands of the undoped cell in VASP (72 atoms): 437 s on 32 vCPUs (AMD EPYC).", "LAK bands of the undoped cell with carriers in a uniform background in VASP (72 atoms): 468 s on 32 vCPUs (AMD EPYC).", "HSE06 bands of the doped cell in VASP (72 atoms): 3,750 s on 32 vCPUs (Intel Xeon).", "HSE06 bands of the undoped cell in VASP (72 atoms): 3,300 s on 32 vCPUs (AMD EPYC).", "HSE06 bands of the undoped cell with carriers in a uniform background in VASP (72 atoms): 4,248 s on 32 vCPUs (AMD EPYC)."]}